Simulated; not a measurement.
{"formula": "Y2Te3", "space_group": "R-3m", "property": "point defect", "of": {"defect": "interstitial Li"}, "method": {"name": "r²SCAN+rVV10 supercell at one k-point, searched from several starting structures in PBEsol, corrected for its size, and set against HSE06's band edges", "program": "VASP 6.6.1, with our DFT code for the band edges and the permittivity, and pydefect 0.10.1 for the correction"}, "notes": ["Charges from +1 to −1 were calculated, in a supercell of 50 atoms whose images lie 11.5 Å apart. There, at one mean-value k-point, away from Γ, VASP relaxed eight defect structures with PBEsol, and then, with r²SCAN+rVV10, the best at each charge that the defect held. A relaxation stops, often at its first step in the second functional, once it is predicted to gain under 4 meV more in the first or 8 meV in the second, and that gain is counted. One that runs out of steps may have up to 50 meV left. The size correction (after Kumagai and Oba) uses a static permittivity of 7.7 to 17.2 by axis.", "Only its likeliest places were calculated, so a lower one may have been missed. Only the nearest neighbours are listed, so longer bonds may be left out.", "The remaining notes are on the crystal's structure and ground state.", "The gap in r²SCAN+rVV10 is typically 20 to 30% too narrow, by our tests.", "With spin–orbit coupling a gap in r²SCAN+rVV10 is usually too narrow, so it needn't be nearer the real one than the gap without."], "caution": "The crystal's structure or ground state is in some doubt; see the notes after the results.", "structure": {"cell": {"a": 4.365, "c": 31.413}, "sites": [["Y", "6c", 0, 0, 0.3969], ["Te", "3a", 0, 0, 0], ["Te", "6c", 0, 0, 0.2196]], "relaxed_in": "r²SCAN+rVV10", "starting_structure": "a calculated one from the Alexandria database"}, "values": {"host_band_gap_eV": 1.51, "stable_charges": [1, 0], "transition_levels": [{"charges": "+1/0", "above_valence_band_eV": 1.48, "below_conduction_band_eV": 0.04, "kind": "shallow donor"}], "formation_energy_with_fermi_level_at_valence_band_top_eV": {"+1": -0.76, "0": 0.72}, "formation_energy_with_fermi_level_in_mid_gap_eV": 0.0, "growth_for_these_energies": {"favours_the_defect": "most", "chemical_potentials_from_elements_at_0_K_eV": {"Li": -1.79}, "in_equilibrium_with": ["solid Y₃Te₄ (structure by analogy)", "solid LiYTe₂ (structure by analogy)"]}}, "ground_state": {"method": "r²SCAN+rVV10", "program": "our DFT code", "energy_above_hull_meV_per_atom": 74, "magnetic_order": "none"}, "notes_on_the_results": {"notes": ["Aligned by the mean electrostatic potential, HSE06's valence-band top lies 0.20 eV below r²SCAN+rVV10's, and its conduction-band bottom 0.10 eV above r²SCAN+rVV10's, whose gap is 1.22 eV with the supercell's settings. These values leave out spin–orbit coupling, which narrows the ground state's gap by 0.21 eV. Unless it is said below, a deep level stays put while those edges move, so its depth changes by that edge's shift.", "The level (+1/0) is shallow: no deeper state of its electron was found by a search that began in PBEsol, and a hydrogen-like model with a calculated band mass of 0.46 free-electron masses binds it by roughly 0.036 eV.", "At a charge of +1, it has 6 Te at 2.97 to 3.00 Å and 2 Y at 3.38 Å.", "From its element at 0 K, whatever else that would form, it costs 1.79 eV less.", "With the Fermi level less than 0.76 eV above the valence-band top its energy is below zero, so it would form until it had pushed the Fermi level back.", "The remaining notes are on the crystal's structure and ground state.", "The crystal lies 74 meV per atom above another structure of this formula, one from the Materials Project in space group Fddd."], "on_the_method": {"known_error": "This sort of defect wasn't checked systematically, but donors' levels deeper than 0.1 eV were 0.4 eV from measured ones on average, and anion vacancies' 0.6 eV; formation energies were 0.5 eV off for Schottky and Frenkel pairs, nearly all in halides, and a like calculation of neutral oxygen vacancies was 0.8 eV off."}}, "run_times": {"this_property": ["Our DFT code, r²SCAN single point, 2 runs (5 atoms): 5 s (64 k-points) and 9 s (338 k-points) on 4 vCPUs (Intel Xeon).", "Our DFT code, r²SCAN single point with band energies, 4 runs (5 atoms): from 7 s (64 k-points, bands at 19 k-points) to 9 s (64 k-points, bands at 49 k-points) on 4 vCPUs (Intel Xeon), summing to 31 s.", "Our DFT code, HSE06 single point with band energies (5 atoms, 100 k-points, bands at 4 k-points): 80 s on 16 vCPUs (Intel Xeon).", "Our DFT code, r²SCAN DFPT Γ-point phonons, permittivity and Born charges with their ground state (5 atoms, 100 k-points, 500-point k-mesh for the density and further k-points of its own for the field's response): 71 s on 16 vCPUs (Intel Xeon).", "pydefect, finite-size charge corrections, 8 runs: 2 to 3 s each on 4 vCPUs (AMD EPYC), summing to 17 s.", "Its runs, timed or not, include those on the perfect crystal, and any on an element, but not those behind its hull of competing phases."]}}